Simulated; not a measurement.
{"formula": "MgCdI4", "space_group": "R-3m", "property": "relaxed structure and formation energy", "method": {"name": "r²SCAN+rVV10", "program": "our DFT code", "known_error": "On layered crystals in our tests, it missed measured formation enthalpies by 0.08 eV per atom and volumes by 1.9% on average. Its competing phases and elements may have used any of our builds. Put on one zero, their energies agreed within 0.13 meV per atom in nine of ten, but about one magnetic run in fifty ended in another state."}, "notes": ["A learned potential took the relaxation's first steps, and DFT finished it. No distortion of lower symmetry was looked for, except any that an order of spins or orbitals brings, so the crystal may be unstable against one.", "The values with spin–orbit coupling rest on a further run, with no atom moved. All the others leave it out. In our tests on six compounds, our DFT code and VASP differed by 0.01 eV per atom on average in the coupling's effect on the formation energy.", "The hull is built from a list of measured and predicted phases of these elements, in the same method. Most of those were relaxed by a learned potential and then loosely by DFT, which in a few left the potential's cell as it was.", "A label such as I1 counts that element's sites, in the structure's order.", "Through its 6 I, Mg shares edges with 6 Mg. Through its 6 I, Cd shares edges with 6 Cd.", "The formation energy is relative to hcp Mg, hcp Cd and solid I₂.", "Our list of phases has no other structure of this formula, so none was compared.", "The gap of a halide in r²SCAN+rVV10 is typically 25 to 35% too narrow, by our tests.", "With spin–orbit coupling a gap in r²SCAN+rVV10 is usually too narrow, so it needn't be nearer the real one than the gap without."], "structure": {"cell": {"a": 4.201, "c": 41.365}, "sites": [["Mg", "3a", 0, 0, 0], ["Cd", "3b", 0, 0, 0.5], ["I", "6c", 0, 0, 0.2087], ["I", "6c", 0, 0, 0.3733]], "relaxed_in": "r²SCAN+rVV10", "before_relaxation": {"source": "a calculated one, made by putting other elements into a structure from the Materials Project or the Crystallography Open Database and relaxing it with the learned potential PET-OMat", "space_group": "R-3m", "cell": {"a": 4.27, "c": 45.285}, "sites": [["Mg", "3a", 0, 0, 0], ["Cd", "3b", 0, 0, 0.5], ["I", "6c", 0, 0, 0.2053], ["I", "6c", 0, 0, 0.3698]]}}, "values": {"formation_energy_eV_per_atom": -0.965, "energy_above_hull_meV_per_atom": 2, "cohesive_energy_eV_per_atom": 2.46, "band_gap_eV": 2.79, "gap_is_direct": false, "least_direct_gap_eV": 3.06, "density_g_per_cm3": 5.08, "volume_Å3_per_atom": 35.12, "magnetic_order": "none", "formation_energy_with_spin_orbit_eV_per_atom": -0.949, "band_gap_with_spin_orbit_eV": 2.47, "least_direct_gap_with_spin_orbit_eV": 2.84, "dimensions_of_bonding": 2, "is_polar": false, "nearest_neighbours_Å": {"Mg–I": 2.93, "Cd–I": 2.98}, "neighbours": {"Mg": "6 I at 2.93 Å [MgI₆ octahedron]", "Cd": "6 I at 2.98 Å [CdI₆ octahedron]", "I1": "3 Cd at 2.98 Å", "I2": "3 Mg at 2.93 Å"}, "lowest_mixture_of_other_formulas": [{"formula": "CdI2", "space_group": "P6_3mc", "share_of_atoms": 0.5, "formation_energy_eV_per_atom": -0.71, "structure_is_from": "the Materials Project"}, {"formula": "MgI2", "space_group": "P-3m1", "share_of_atoms": 0.5, "formation_energy_eV_per_atom": -1.223, "structure_is_from": "the Materials Project"}], "energy_above_that_mixture_meV_per_atom": 2}, "notes_on_the_results": {"notes": ["The strongest bonds, judged by their lengths, form layers, and the shortest contact between those is I–I at 4.26 Å.", "No moments survive from a start with parallel spins.", "The band gap is indirect, from a point near k = (0, 0.07, 1) to the zone-boundary point k = (0.5, 0, 0.5). The least direct gap lies at the zone-boundary point k = (0, 0.5, 1). Here k is in the reciprocal axes of the conventional cell."]}, "run_times": {"relaxation_and_ground_state": ["Our DFT code, r²SCAN+rVV10 single point, 2 runs (6 atoms, 49 k-points): 6 s and 7 s (spin-polarised) on 4 vCPUs (Intel Xeon).", "Our DFT code, r²SCAN+rVV10 relaxation, 2 runs (6 atoms): 7 s (49 k-points, 6 steps) and 9 s (196 k-points, 2 steps) on 4 vCPUs (Intel Xeon 6975P-C).", "Our DFT code, r²SCAN+rVV10 single point with band energies, 5 runs (6 atoms, 64 k-points): from 5 s (bands at 12 k-points) to 11 s (bands at 42 k-points) on 4 vCPUs, summing to 36 s.", "Our DFT code, r²SCAN+rVV10+SOC single point with band energies (6 atoms, 49 k-points, bands at 10 k-points): 16 s on 4 vCPUs (Intel Xeon).", "Our DFT code, r²SCAN+rVV10+SOC single point with band energies (6 atoms, 49 k-points, with a search for the band edges over many further k-points): 12 s on 16 vCPUs (Intel Xeon).", "Together these used 8.6 vCPU-minutes."]}}